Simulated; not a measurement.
{"formula": "SrPt4Ge2", "space_group": "P4_2/mnm", "property": "Bader charges", "method": {"name": "r²SCAN, with Bader's analysis of the density", "program": "our DFT code", "known_error": "In our tests on over 100 crystals, our DFT code's and VASP's mean charges of an element differed by 0.01 e in the median, and by about 0.3 e at most, in perchlorates, where our DFT code's match a calculation with all the electrons."}, "notes": ["A Bader charge is not an oxidation state: in a salt it's usually smaller, and in an alloy it also counts how the atoms share the space.", "Our own script averages the atoms' charges, and gives any maximum of the density on a bond between two like atoms of a non-metal or metalloid to those atoms.", "Electrons between the atoms, as in an electride, count as an atom's unless the density has a maximum there.", "The values leave out spin–orbit coupling."], "values": {"mean_charges_e": {"Sr": 1.41, "Pt": -0.58, "Ge": 0.46}, "mean_basin_volumes_Å3": {"Sr": 16.6, "Pt": 19.8, "Ge": 14.2}}, "structure": {"cell": {"a": 7.936, "c": 3.946}, "sites": [["Sr", "2a", 0, 0, 0], ["Pt", "8i", 0.1695, 0.5796, 0], ["Ge", "4f", 0.2748, 0.2748, 0]], "relaxed_in": "r²SCAN", "starting_structure": "a calculated one from the Alexandria database"}, "ground_state": {"method": "r²SCAN", "program": "our DFT code", "energy_above_hull_meV_per_atom": 23, "magnetic_order": "none"}, "run_times": {"this_property": ["Our DFT code, r²SCAN single point with Bader charges (14 atoms, 350 k-points): 37 s on 4 vCPUs (AMD EPYC)."]}}